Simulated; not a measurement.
{"formula": "MgRh3", "space_group": "Imm2", "property": "surface energy and work function", "of": {"face": "(0 1 0)", "terminations": ["2 Rh, with MgRh at 2.18 Å beneath it as cut", "MgRh, with 2 Rh at 2.18 Å beneath it as cut"]}, "method": {"name": "r²SCAN on a slab", "program": "dft", "known_error": "In our r²SCAN tests, work functions were 0.2 eV too low on average and up to 0.7 (37 faces of 16 crystals), and five elements' mean surface energies within 21% of measurement; compounds' are untested."}, "notes": ["The surface stress is rough: in our test on one face of a metal, it went from 0.8 to 1.9 N/m with the mesh and the thickness.", "The cut breaks 23.1 Mg–Rh (2.64 to 2.73 Å) and 23.1 Rh–Rh (2.67 to 2.69 Å) bonds per nm², for the two new faces together.", "The slab's two sides differ, so its energy and stress are their means, and any pair of numbers is in the order of the terminations.", "The slab is bare and stoichiometric. A learned potential (PET-OMat) chose its cut and starting positions, from which r²SCAN relaxed it, with its middle held. A reconstruction may have been missed, and no other thickness was tried."], "caution": "The crystal's structure or ground state is in some doubt; see the notes after the results.", "structure": {"cell": {"a": 2.752, "b": 8.706, "c": 4.716}, "sites": [["Mg", "2a", 0, 0, 0], ["Rh", "2b", 0, 0.5, 0.0129], ["Rh", "4d", 0, 0.246, 0.3291]], "relaxed_in": "r²SCAN", "starting_structure": "a calculated one from the Materials Project", "slab": {"atoms": 16, "thickness_A": 17.4, "surface_cell": {"a": 2.75, "b": 4.72, "gamma": 90.0}}}, "values": {"mean_surface_energy_J_per_m2": 2.06, "work_function_eV": [5.15, 4.44], "mean_tensile_surface_stress_averaged_over_directions_N_per_m": 2.9, "outer_atoms_move_out_from_slab_middle_A": [{"Rh": -0.06}, {"Mg": 0.16, "Rh": -0.09}]}, "ground_state": {"method": "r²SCAN", "program": "dft", "energy_above_hull_meV_per_atom": 0, "magnetic_order": "none"}, "notes_on_the_results": {"notes": ["The remaining notes are on the crystal's structure and ground state.", "Learned potentials relaxed some other structures of this formula and put them higher, and DFT didn't calculate them, so one may still be lower."]}, "run_times": {"this_property": ["The learned potential PET-OMat, first guess at the structure, which DFT may not use (4 atoms): 10 s on 4 vCPUs (AMD EPYC).", "The learned potential PET-OMat, screening and relaxations of candidate slabs, 3 runs (at most 112 atoms): from 21 s (1 face) to 1.7 min (13 faces) on 16 vCPUs, summing to 2.4 min.", "r²SCAN relaxation in a fixed cell, 4 runs (cell with vacuum): from 33 s to 62 s (both of those: 16 atoms, 112 k-points, 5 steps) on 16 vCPUs, summing to 3.2 min.", "r²SCAN single point, 4 runs (cell with vacuum): from 19 s (16 atoms, 240 k-points) to 69 s (16 atoms, 220 k-points) on 16 vCPUs, summing to 3.2 min.", "r²SCAN single point, 3 runs (4 atoms): from 48 s (3,388 k-points) to 85 s (3,600 k-points) on 4 vCPUs (Intel Xeon), summing to 3.6 min.", "Together these used 2.6 vCPU-hours.", "These runs were for 4 cuts of its faces together."]}}